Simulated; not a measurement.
{"formula": "Mn2ZrF8·6H2O", "space_group": "C2/c", "property": "altermagnetism and spin splitting", "method": {"name": "r²SCAN+U+rVV10 (U = 1.7 eV on Mn)", "program": "dft", "known_error": "Its classing of a given order agreed with a second analysis for all 137 antiferromagnets in our tests, so it is as sure as the calculated order and structure."}, "notes": ["The remaining notes are on the crystal's structure and ground state.", "In our tests on five chlorides and bromides, the gap in r²SCAN with a U was up to 1.5 eV too narrow. We have tested no fluoride, whose gap may be several eV too narrow.", "r²SCAN+U+rVV10 can choose the wrong magnetic order, or give one to a crystal that really has none."], "caution": "Some of these results are doubtful; see the notes after them.", "structure": {"cell": {"a": 11.174, "b": 8.061, "c": 12.487, "beta": 111.44}, "sites": [["Mn", "8f", 0.1784, 0.1101, 0.2131], ["Zr", "4e", 0, 0.7652, 0.25], ["O", "8f", 0.0384, 0.2996, 0.1075], ["O", "8f", 0.1868, 0.2231, 0.3678], ["O", "8f", 0.2001, 0.0222, 0.0572], ["H", "8f", 0.0495, 0.3104, 0.0332], ["H", "8f", 0.0624, 0.4075, 0.1463], ["H", "8f", 0.1073, 0.2397, 0.3829], ["H", "8f", 0.1297, 0.0267, 0.982], ["H", "8f", 0.2256, 0.4202, 0.9503], ["H", "8f", 0.2365, 0.325, 0.396], ["F", "8f", 0.0042, 0.0285, 0.8565], ["F", "8f", 0.0883, 0.3202, 0.9189], ["F", "8f", 0.1155, 0.4316, 0.7299], ["F", "8f", 0.1906, 0.1447, 0.7892]], "relaxed_in": "r²SCAN+U+rVV10 (U = 1.7 eV on Mn)", "starting_structure": "a calculated one from the Materials Project"}, "values": {"is_altermagnet": false, "largest_spin_moment_within_a_sphere_μB": 4.25, "best_other_order_less_best_altermagnet_meV_per_magnetic_atom": -0.1}, "ground_state": {"method": "r²SCAN+U+rVV10", "program": "dft", "energy_above_hull_meV_per_atom": 0, "magnetic_order": "antiferromagnetic"}, "notes_on_the_results": {"notes": ["In the calculated order, spins are opposed in all of the Mn–Mn pairs at 4.31 Å and in all at 4.41 Å. The real crystal's pattern can be another.", "It isn't an altermagnet, since an inversion takes one spin's atoms to the other's, which makes the two spins' bands the same at every k-point. Of the orders that were searched, the best altermagnet lies within 0.5 meV per Mn of it, which is too close to rank. That compares the best order of each sort on the structure and k-points of the search's rougher runs, and so leaves out what each gains by relaxing."]}}